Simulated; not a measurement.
{"formula": "Ca3Ge4", "space_group": "P6_3/m", "property": "point defect", "of": {"defect": "C on Ge's site", "site": ["Ge", "2d", "2/3", "1/3", 0.25]}, "method": {"name": "r²SCAN supercell at one k-point, searched from several starting structures in PBEsol, corrected for its size, and set against HSE06's band edges", "program": "VASP 6.6.1, with our DFT code for the band edges and the permittivity, and pydefect 0.10.1 for the correction"}, "caution": "Some of these results are doubtful; see the notes after them.", "values": {"host_band_gap_eV": 0.7, "stable_charges": [0], "transition_levels": [], "formation_energy_with_fermi_level_at_valence_band_top_eV": {"0": 2.3, "-2": 3.94}, "formation_energy_with_fermi_level_in_mid_gap_eV": 2.3, "growth_for_these_energies": {"favours_the_defect": "most", "chemical_potentials_from_elements_at_0_K_eV": {"C": 0.0, "Ge": -0.17}, "in_equilibrium_with": ["the phases into which the crystal would decompose, in its place", "elemental C", "solid CaGe from the Materials Project", "solid CaGe₂ from the Materials Project"]}}, "structure": {"cell": {"a": 8.711, "c": 15.166}, "sites": [["Ca", "2a", 0, 0, 0.25], ["Ca", "2b", 0, 0, 0], ["Ca", "2c", "1/3", "2/3", 0.25], ["Ca", "12i", 0.0914, 0.4252, 0.5997], ["Ge", "2d", "2/3", "1/3", 0.25], ["Ge", "4f", "1/3", "2/3", 0.0526], ["Ge", "6h", 0.3697, 0.0563, 0.25], ["Ge", "12i", 0.0897, 0.3462, 0.1049]], "relaxed_in": "r²SCAN", "starting_structure": "a calculated one from the Materials Project"}, "ground_state": {"method": "r²SCAN", "program": "our DFT code", "energy_above_hull_meV_per_atom": 13, "magnetic_order": "none"}, "notes_on_the_results": {"notes": ["Charges from +2 to −2 were calculated, in a supercell of 126 atoms whose images lie 15.1 Å apart. There, at one mean-value k-point, away from Γ, VASP relaxed 19 defect structures with PBEsol, and then, with r²SCAN, the best at each charge that the defect held. A relaxation stops, often at its first step in the second functional, once it is predicted to gain under 4 meV more in the first or 8 meV in the second, and that gain is counted. One that runs out of steps may have up to 50 meV left. The size correction (after Kumagai and Oba) uses a static permittivity of 26 to 30 by axis, from our DFT code's perturbation theory with r²SCAN. That functional gives this crystal a direct gap of only 0.53 eV, so the permittivity is a rough one, from a coarse k-mesh that avoids the points of high symmetry. Of three sites it is on the one that is lowest at a charge of 0, by 0.26 and 0.37 eV in PBEsol. Its other charges were started only there, and on another site its levels may differ. Of the four sites that Ge has, only three were calculated.", "Aligned by the mean electrostatic potential, HSE06's valence-band top lies 0.10 eV below r²SCAN's, and its conduction-band bottom 0.12 eV above r²SCAN's, whose gap is 0.48 eV with the supercell's settings. Unless it is said below, a deep level stays put while those edges move, so its depth changes by that edge's shift.", "The defect is neutral at every Fermi level, with no level in the gap. No negative state was found to be stable in the gap (though the crossing (0/−2) lies only 0.12 eV inside the conduction band).", "At a charge of 0, it has 3 Ge at 2.11 Å, where Ge had 3 Ge at 2.50 Å.", "These energies put the crystal 13 meV per atom above its competing phases of other formulas, which is within the functional's error, so it is taken as level with them, which narrows the chemical potentials' range or fixes them.", "With the Fermi level at the valence-band top, the formation energy is 4.22 eV at a charge of +2 and 4.13 eV at +1. By these runs those charges are never stable, and in a larger cell the defect may not keep them.", "At a charge of −2, where it isn't stable, the last carriers may be the band's own, which only so small a cell holds near the defect. An electron that might trap itself beside it wasn't sought. Only the nearest neighbours are listed, so longer bonds may be left out.", "The remaining notes are on the crystal's structure and ground state.", "Learned potentials relaxed some other structures of this formula and put them higher, and DFT didn't calculate them, so one may still be lower.", "In r²SCAN, a gap as narrow as this crystal's is often half the real one, or less."], "on_the_method": {"known_error": "This sort of defect wasn't checked systematically, but donors' levels deeper than 0.1 eV were 0.4 eV from measured ones on average, and anion vacancies' 0.6 eV; formation energies were 0.5 eV off for Schottky and Frenkel pairs, nearly all in halides, and a like calculation of neutral oxygen vacancies was 0.8 eV off."}}, "run_times": {"this_property": ["Our DFT code, r²SCAN single point (42 atoms, 18 k-points): 36 s on 4 vCPUs (Intel Xeon).", "Our DFT code, HSE06 single point with band energies (42 atoms, 2×2×2 k-mesh, bands at 3 k-points): 6.2 min on 32 vCPUs (Intel Xeon).", "Our DFT code, r²SCAN single point with band energies (42 atoms, 32 k-points, bands at 4 k-points): 17 s on 16 vCPUs (AMD EPYC).", "Our DFT code, r²SCAN DFPT permittivity and Born charges with their ground state (42 atoms, 18 k-points): 22 min on 16 vCPUs (AMD EPYC).", "Our DFT code, r²SCAN DFPT Γ-point phonons with their ground state (42 atoms, 18 k-points): 5.1 h on 16 vCPUs (AMD EPYC).", "pydefect, finite-size charge corrections, 16 runs: 2 to 4 s each on 4 vCPUs, summing to 44 s.", "Its runs, timed or not, include those on the perfect crystal, and any on an element, but not those behind its hull of competing phases."]}}